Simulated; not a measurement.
{"formula": "Tl3Bi2CrTe6", "space_group": "C2/m", "property": "band gap", "method": {"name": "HSE06, without phonons or spin–orbit coupling", "program": "dft", "known_error": "In our tests on 44 magnetic insulators of 3d metals, HSE06 missed the measured gap, mostly an edge of absorption, by 0.7 eV on average, and was usually too wide."}, "notes": ["The least direct gap is taken within one spin.", "Spin–orbit coupling, which is left out, may narrow or close this gap.", "In our tests on 266 insulators with bismuth, it took 0.45 eV off the gap in the median, and up to 1.7.", "HSE06 can open a false gap in a magnetic chalcogenide, pnictide or intermetallic compound of V, Cr, Fe, Co or Ni that is really a metal, or make a real gap far too wide: in one of our tests three times the measured one.", "HSE06 with spin–orbit coupling isn't set up here for magnets.", "Coordinates of k are in the reciprocal axes of the conventional cell.", "The remaining notes are on the crystal's structure and ground state.", "r²SCAN+rVV10 can give a metal moments that are too large, or that the real one lacks, and can choose the wrong order."], "caution": "The crystal's structure or ground state is in some doubt; see the notes after the results.", "structure": {"cell": {"a": 7.582, "b": 13.097, "c": 8.266, "beta": 107.62}, "sites": [["Tl", "2a", 0, 0, 0], ["Tl", "4g", 0, 0.3207, 0], ["Bi", "4h", 0, 0.1651, 0.5], ["Cr", "2d", 0, 0.5, 0.5], ["Te", "4i", 0.2712, 0, 0.7165], ["Te", "8j", 0.2186, 0.3493, 0.7079]], "relaxed_in": "r²SCAN+rVV10", "starting_structure": "a calculated one from the Alexandria database"}, "values": {"band_gap_eV": 0.09, "gap_type": "indirect", "valence_top_at": "zone-boundary point k = (0, 0, 0.5)", "conduction_bottom_at": "zone-boundary point k = (0, 1, 0.5)", "least_direct_gap_eV": 0.55, "least_direct_gap_at": "zone-boundary point k = (0, 0, 0.5)", "band_gap_with_spin_orbit_eV": null}, "ground_state": {"method": "r²SCAN+rVV10", "program": "dft", "energy_above_hull_meV_per_atom": 25, "band_gap_eV": 0.0, "band_gap_with_spin_orbit_eV": 0.0, "magnetic_order": "ferromagnetic", "kind_of_order_is_decided_in_this_method": false}, "notes_on_the_results": {"notes": ["Both edges belong to the majority spin.", "The remaining notes are on the crystal's structure and ground state.", "The magnetic order is undecided, since the lowest states are too close to rank with confidence.", "The ground state's bands, in r²SCAN+rVV10, touch or overlap only slightly, and that functional can close a real gap.", "Spin–orbit coupling takes the ground state's density of states at the Fermi level from 0.03 to 0.08 per eV per atom."]}, "run_times": {"this_property": ["HSE06 single point with band energies, 2 runs (12 atoms, 36 k-points, spin-polarised): 54 s (bands at 5 k-points) and 1.9 min (bands at 9 k-points) on 16 vCPUs.", "HSE06 single point with band energies (12 atoms, 36 k-points, bands at 9 k-points, spin-polarised): 55 s on 32 vCPUs (Intel Xeon).", "PBEsol+U single point, 6 runs (12 atoms, 8 k-points, spin-polarised): 13 to 19 s each on 4 vCPUs, summing to 92 s.", "PBEsol+U search for the lowest filling of the orbitals (12 atoms, 8 k-points, spin-polarised, light settings): 2.5 min on 4 vCPUs (Intel Xeon).", "Together these used 91 vCPU-minutes."]}}